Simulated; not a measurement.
{"formula": "CaSbAs", "space_group": "Cmcm", "property": "Bader charges", "method": {"name": "r²SCAN+rVV10, with Bader's analysis of the density", "program": "our DFT code", "known_error": "In our tests on over 100 crystals, our DFT code's and VASP's mean charges of an element differed by 0.01 e in the median, and by about 0.3 e at most, in perchlorates, where our DFT code's match a calculation with all the electrons."}, "notes": ["A Bader charge is not an oxidation state: in a salt it's usually smaller, and in an alloy it also counts how the atoms share the space.", "Our own script averages the atoms' charges, and gives any maximum of the density on a bond between two like atoms of a non-metal or metalloid to those atoms.", "Electrons between the atoms, as in an electride, count as an atom's unless the density has a maximum there.", "The values leave out spin–orbit coupling."], "values": {"mean_charges_e": {"Ca": 1.41, "Sb": -0.54, "As": -0.87}, "mean_basin_volumes_Å3": {"Ca": 14.3, "Sb": 32.6, "As": 29.6}}, "structure": {"cell": {"a": 4.306, "b": 16.96, "c": 4.191}, "sites": [["Ca", "4c", 0, 0.0974, 0.25], ["Sb", "4c", 0, 0.7435, 0.25], ["As", "4c", 0, 0.4573, 0.25]], "relaxed_in": "r²SCAN+rVV10", "starting_structure": "a calculated one from the Alexandria database"}, "ground_state": {"method": "r²SCAN+rVV10", "program": "our DFT code", "energy_above_hull_meV_per_atom": 60, "magnetic_order": "none"}, "run_times": {"this_property": ["Our DFT code, r²SCAN+rVV10 single point with Bader charges (6 atoms, 540 k-points): 19 s on 4 vCPUs (AMD EPYC)."]}}